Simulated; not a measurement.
{"formula": "PtSi", "space_group": "Pnma", "property": "relaxed structure and ground state", "method": {"name": "RPBE", "program": "dft", "in_general": "The crystal is relaxed with density functional theory in a plane-wave PAW code, using RPBE, a GGA functional, with spin. DFT starts from a learned potential's guess (PET-MAD or PET-OMat) where that lies near the starting structure, and from the starting structure too where the guess goes far. A few collinear magnetic orders are tried wherever a moment survives, and the relaxation keeps the starting symmetry unless such an order lowers it. All this is at 0 K, for perfectly ordered crystals, without zero-point energy, spin–orbit coupling, a Hubbard U or long-range dispersion forces."}, "structure": {"cell": {"a": 5.684, "b": 3.65, "c": 6.021}, "sites": [["Pt", "4c", 0.0071, 0.25, 0.194], ["Si", "4c", 0.3218, 0.25, 0.9171]], "relaxed_in": "RPBE", "starting_structure": "a measured one from the Crystallography Open Database", "before_relaxation": {"space_group": "Pnma", "cell": {"a": 5.577, "b": 3.587, "c": 5.916}, "sites": [["Pt", "4c", 0.0044, 0.25, 0.1922], ["Si", "4c", 0.323, 0.25, 0.917]]}}, "values": {"volume_Å3_per_atom": 15.62, "density_g_per_cm3": 11.86, "formation_energy_eV_per_atom": -0.644, "band_gap_eV": 0.0, "magnetic_order": "none"}, "measured": ["Measured at an unlisted temperature: a = 5.577 Å, b = 3.587 Å and c = 5.916 Å (Graeber et al., Acta Crystallographica B 29, 1991, 1973; COD 2106969). The relaxed volume is 5.5% larger. In the measured cell, the relaxed fractional coordinates put every atom within 0.02 Å of its measured place."], "notes_on_the_results": {"notes": ["Relaxed PtSi: space group Pnma, 8 atoms in the primitive cell, 15.62 Å³ per atom, 11.86 g/cm³", "Neighbours: Pt has 6 Si at 2.45 to 2.70 Å and 4 Pt (2 at 2.92 and 2 at 2.97 Å). Si has 6 Pt at 2.45 to 2.70 Å and 2 Si at 2.90 Å.", "Formation energy: −0.644 eV per atom, from fcc Pt (space group Fm-3m) and Si (space group Fd-3m).", "Magnetism: no moments. No lower state came from starting with parallel spins.", "Band gap (RPBE): none, so it is a metal. Its electrons could fill whole bands, but these overlap the next by at least 1.50 eV. The density of states at the Fermi level, averaged over about 0.1 eV, is 0.24 per eV per atom."]}, "run_times": {"this_calculation": ["RPBE single point, 5 runs (8 atoms): from 4 s (72 k-points, spin-polarised) to 20 s (672 k-points) on 4 vCPUs (Intel Xeon), summing to 43 s.", "RPBE relaxation (8 atoms, 320 k-points, 7 steps): 15 s on 4 vCPUs (Intel Xeon).", "RPBE relaxation (8 atoms, 672 k-points, 4 steps): 9 s on 16 vCPUs (Intel Xeon).", "RPBE single point with band energies (8 atoms, 350 k-points, bands at 310 k-points): 16 s on 4 vCPUs (Intel Xeon).", "Together these used 7.3 vCPU-minutes."]}}